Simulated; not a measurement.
{"formula": "Pb5S2I6", "space_group": "C2/m", "property": "relaxed structure and ground state", "method": {"name": "HSEsol", "program": "dft", "in_general": "The crystal is relaxed with density functional theory in a plane-wave PAW code, using HSEsol, a hybrid of PBEsol with a quarter of exact exchange at short range, with spin. DFT starts from a learned potential's guess (PET-MAD or PET-OMat) where that lies near the starting structure, and from the starting structure too where the guess goes far. A few collinear magnetic orders are tried wherever a moment survives, and the relaxation keeps the starting symmetry unless such an order lowers it. All this is at 0 K, for perfectly ordered crystals, without zero-point energy, spin–orbit coupling, a Hubbard U or long-range dispersion forces. Here r²SCAN relaxes each crystal first and searches its magnetic orders. HSEsol then relaxes it again on a coarser k-mesh, and its energy is corrected to the usual mesh by the change that r²SCAN shows between the two. In HSE06, where we tested it, that leaves an error of about 2 meV per atom in an insulator, and up to 20 in a metal. Where both functionals give a crystal no moments and a gap of over 0.15 eV, and r²SCAN shows that the coarser mesh displaces its structure, that is corrected in the same way.", "caveats": ["Spin–orbit coupling, which is left out, may narrow this gap. In our tests on 186 insulators with lead, pooled over methods from PBE and r²SCAN to hybrids and G₀W₀, it took 0.3 eV off the gap in the median, and up to 1.4.", "HSEsol keeps HSE06's screening length, which HSE06's authors chose partly by its agreement with 13 solids' measured band gaps, and this crystal may have been among them."]}, "values": {"volume_Å3_per_atom": 35.26, "density_g_per_cm3": 6.74, "formation_energy_eV_per_atom": -0.657, "band_gap_eV": 2.37, "least_direct_gap_eV": 2.37, "magnetic_order": "none"}, "structure": {"cell": {"a": 14.402, "b": 4.415, "c": 14.57, "beta": 98.24}, "sites": [["Pb", "2a", 0, 0, 0], ["Pb", "4i", 0.1279, 0, 0.4632], ["Pb", "4i", 0.214, 0, 0.7589], ["S", "4i", 0.2801, 0, 0.5949], ["I", "4i", 0.1236, 0, 0.2024], ["I", "4i", 0.3667, 0, 0.0683], ["I", "4i", 0.4255, 0, 0.3593]], "relaxed_in": "HSEsol", "starting_structure": "a measured one from the Crystallography Open Database", "before_relaxation": {"space_group": "C2/m", "cell": {"a": 14.338, "b": 4.437, "c": 14.552, "beta": 98.04}, "sites": [["Pb", "2a", 0, 0, 0], ["Pb", "4i", 0.1266, 0, 0.4633], ["Pb", "4i", 0.2164, 0, 0.7606], ["S", "4i", 0.2803, 0, 0.5943], ["I", "4i", 0.1185, 0, 0.2043], ["I", "4i", 0.3637, 0, 0.064], ["I", "4i", 0.4266, 0, 0.3565]]}}, "measured": ["Measured at an unlisted temperature: a = 14.338 Å, b = 4.437 Å, c = 14.552 Å and β = 98.04° (Zeitschrift für Naturforschung B 25, 223, 1970; COD 7222854). The relaxed volume is the same. In the measured cell, the relaxed fractional coordinates put every atom within 0.09 Å of its measured place."], "notes_on_the_results": {"notes": ["Relaxed Pb₅S₂I₆: space group C2/m, 13 atoms in the primitive cell, 35.26 Å³ per atom, 6.74 g/cm³", "Neighbours: Pb1 has 6 I (4 at 3.18 and 2 at 3.22 Å) [PbI₆ octahedron]. Pb2 has 3 S (1 at 2.70 and 2 at 2.77 Å) and 5 I (2 at 3.57 and 3 at 3.79 Å). Pb3 has 1 S at 2.70 Å and 6 I (2 at 3.21, 2 at 3.30 and 2 at 3.66 Å). S has 4 Pb (2 at 2.70 and 2 at 2.77 Å). I1 has 4 Pb (2 at 3.21, 1 at 3.22 and 1 at 3.79 Å). I2 has 4 Pb (2 at 3.18 and 2 at 3.66 Å, the nearest two 88° apart). I3 has 6 Pb (2 at 3.30, 2 at 3.57 and 2 at 3.79 Å). The shortest Pb–Pb distance is 3.98 Å.", "The strongest bonds, judged by their lengths, form layers, and the shortest contact between those is Pb–I at 3.66 Å.", "Formation energy: −0.657 eV per atom, from fcc Pb (space group Fm-3m), orthorhombic S₈ (space group Fddd) and solid I₂ (space group Cmce).", "Magnetism: no moments.", "r²SCAN had relaxed the crystal to 37.44 Å³ per atom.", "Band gap (HSEsol): 2.37 eV, direct, at the zone-boundary point k = (1, 0, 0). Spin–orbit coupling, which is left out, may narrow this gap. In our tests on 186 insulators with lead, pooled over methods from PBE and r²SCAN to hybrids and G₀W₀, it took 0.3 eV off the gap in the median, and up to 1.4. On this structure r²SCAN's gap is 2.13 eV, and direct. Here k is in the reciprocal axes of the conventional cell."]}, "run_times": {"this_calculation": ["r²SCAN single point, 3 runs (13 atoms): from 7 s (15 k-points) to 33 s (25 k-points, spin-polarised) on 4 vCPUs (Intel Xeon), summing to 57 s.", "r²SCAN relaxation, 2 runs (13 atoms): 9 s (80 k-points, 2 steps) and 11 s (25 k-points, 7 steps) on 16 vCPUs.", "HSEsol relaxation (13 atoms, 15 k-points, 8 steps): 9.7 min on 16 vCPUs (Intel Xeon).", "r²SCAN single point with band energies (13 atoms, 24 k-points, bands at 63 k-points): 29 s on 16 vCPUs (Intel Xeon).", "r²SCAN single point with band energies (13 atoms, 24 k-points, bands at 10 k-points): 15 s on 4 vCPUs (Intel Xeon).", "HSEsol single point with band energies (13 atoms, 24 k-points, bands at 2 k-points): 6.0 min on 16 vCPUs (Intel Xeon).", "Together these used 4.5 vCPU-hours."]}}